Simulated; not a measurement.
{"formula": "Cs2AgZn2F7", "space_group": "I4/mmm", "property": "spin–orbit splittings at the band edges", "method": {"name": "r²SCAN with spin–orbit coupling", "program": "dft", "known_error": "In our tests on 11 semiconductors with no atom heavier than tellurium, r²SCAN's split-off energies were typically 5% under the measured ones (in Carrier and Wei, arXiv:cond-mat/0403409), while its gaps are usually too narrow, and its spin splittings have had only one test against measurement (Sakano et al., arXiv:1205.3005)."}, "notes": ["The bands, and so the gap, were made self-consistent with spin–orbit coupling, with no atom moved.", "The crystal has an inversion, which with time reversal keeps every level twofold, so no band's spins are split.", "Coordinates of k are in the reciprocal axes of the conventional cell.", "The remaining notes are on the crystal's structure and ground state.", "r²SCAN puts Cu's and Ag's filled d levels too high, so such a compound's gap is typically 1 to 2 eV too narrow, and can close."], "values": {"r²SCAN_gap_without_the_coupling_eV": 3.58, "r²SCAN_gap_with_the_coupling_eV": 3.4, "valence_top_at": "near k = (0.5, 0, 0.42)", "conduction_bottom_at": "Γ", "valence_spin_splitting_meV": 0, "valence_spin_splitting_coefficient_α_eV_Å": 0, "conduction_spin_splitting_meV": 0, "conduction_spin_splitting_coefficient_α_eV_Å": 0}, "structure": {"cell": {"a": 4.145, "c": 22.482}, "sites": [["Cs", "4e", 0, 0, 0.1823], ["Ag", "2a", 0, 0, 0], ["Zn", "4e", 0, 0, 0.4134], ["F", "2b", 0, 0, 0.5], ["F", "4e", 0, 0, 0.3245], ["F", "8g", 0, 0.5, 0.0836]], "relaxed_in": "r²SCAN", "starting_structure": "a calculated one from the Alexandria database"}, "ground_state": {"method": "r²SCAN", "program": "dft", "energy_above_hull_meV_per_atom": 43, "magnetic_order": "none"}, "notes_on_the_results": {"notes": ["Without the coupling, the valence edge at the zone-boundary point k = (0.5, 0, 0.5) has three levels within 27 meV. With it, the second pair of levels there lies 30 meV lower than the first, and the third 115 meV lower. The closest fit to one threefold level has a split-off energy of 98 meV. That doesn't count as a value, since without the coupling another level lies only 50 meV beyond them, and may be among those pairs.", "Without the coupling, the conduction edge isn't a threefold level that lies clear of the other bands, so it gets no split-off energy."]}, "run_times": {"this_property": ["r²SCAN+SOC single point with band energies (12 atoms, 49 k-points, with a search for the band edges over many further k-points): 16 s on 16 vCPUs (Intel Xeon)."]}}